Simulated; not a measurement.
{"material": "amorphous SiO₂/largely crystalline HfO₂ with an oxide layer of 50% Ge and 50% In", "family": "dipole layers between amorphous silica and largely crystalline hafnia", "design": {"dopant": "In", "codopant": "Ge", "share": 50}, "added_cations_1e14_per_cm2": {"Ge": 3.63, "In": 3.63}, "method": "Learned potentials made this structure. NEP89 quenched the two films, and PET-MAD relaxed them, and then, with every mass set to 25 u, melted the middle of the stack at 5000 K, held it at 3200 K for 4.5 ps, cooled it to 1400 K in 9 ps and then to 100 K, and relaxed it. r²SCAN at 500 eV (PAW, Γ point, dipole correction) then relaxed it for up to 12 steps, towards 0.12 eV/Å. Atoms tagged 0 stayed where the potentials put them, and those tagged 2 moved as one body. The undoped stacks' and crystalline oxides' values were calculated beforehand in the DFT code, with the same PAW files. A threshold shift is the vacuum step of a blank, which is the same stack with a layer of HfO₂, less this stack's.", "check_against_measurements": "This method missed its check: for six elements, differences between mean shifts were 0.32 V off, where 0.25 was allowed and predicting no change gives 0.44. That supports a large change's direction, and not its size. The other quantities are unchecked. No measured shift was compared for Ge. No measured shift was compared for In.", "limits": "There is no silicon channel, gate metal or fixed charge, and the layer was put at the interface by hand. The potentials have no explicit long-range electrostatics. PET-MAD's energies favour large dipoles more than r²SCAN's do, so it probably exaggerates differences between layers. The slab's free faces can set its gap. The melt's height is fixed by an assumed volume for each oxide, which the added thickness mostly repeats.", "note": "This is one small glass. Its step scatters from glass to glass by 0.6 to 1.2 V, depending on the layer, so only the mean of many is a prediction. A state's shares are as the DFT code divides it among the atoms, and another division would give other shares.", "zero_of_the_shifts": "The blank only adds HfO₂ to HfO₂, which should shift nothing, yet its vacuum step lies 0.26 ± 0.05 V from that of the stack with no layer, for an unknown cause. So the zero of these shifts is unsure by about that much, and those from the blank were mostly more negative than the measured ones. This layer's mean shift is negative from the blank and positive from the stack with no layer, so the calculation doesn't show which way it moves a threshold.", "threshold_shift_of_all_cells_V": {"mean": -0.031, "standard_error": 0.067, "cells": 126, "mean_from_the_stack_with_no_layer": 0.234}, "r2SCAN": {"vacuum_step_hafnia_less_silica_eV": -2.203, "slab_gap_eV": 3.143, "highest_filled_state_shares": {"O": 0.95, "Si": 0.03, "Hf": 0.0, "In": 0.01, "Ge": 0.0}, "lowest_empty_state_shares": {"O": 0.55, "Si": 0.02, "Hf": 0.05, "In": 0.34, "Ge": 0.04}, "threshold_shift_V": 0.543, "largest_force_left_eV_per_angstrom": 0.084, "dopants": {"Ge": {"effective_coordination_number": 4.06, "oxygen_bond_angstrom": 1.77, "share_of_its_oxygens_on_Si": 0.12, "share_of_its_oxygens_on_Hf": 0.62}, "In": {"effective_coordination_number": 4.12, "oxygen_bond_angstrom": 2.097, "share_of_its_oxygens_on_Si": 0.21, "share_of_its_oxygens_on_Hf": 0.57}}, "Si_O_Si_bridges": 45, "oxygens_on_one_Si": 6, "O_O_bonds": 0}, "structure_from_the_learned_potentials": {"cell_angstrom": [10.5, 10.5, 29.0], "elements": "O O O O O O Si O O O O Si O Si O O O O O O Si Si O O O Si O O Si Si O O Si O O O Si Si O O O Si O Si O Si O O O O O Si Si Si O O Si Si O Si O Si O Si O O O Si O O O Si O Hf Hf O O Hf O Hf Hf O O Hf O O Hf O O O O O Hf Hf Hf O O O O O O Hf O Hf O O O Hf O Hf O Hf Hf Hf O O Hf O O O O O O Hf O O O O O O O O Hf O O O Hf Hf O O Hf Hf O O O In O O Ge O In Ge O O O In Ge O O O O O Ge O O In", "tags": "0111001010010010101010111001010000101100101101000110011100100100110111011222112211222222211111112221222212221112211111212111122211211221212221111111111111111111111111", "positions_angstrom": [[5.513, 0.102, 5.53], [9.47, 0.633, 9.655], [2.069, 2.358, 16.656], [6.777, 6.755, 9.77], [1.048, 9.253, 6.293], [4.401, 6.578, 8.418], [4.324, 3.192, 9.612], [0.268, 1.223, 5.488], [3.453, 2.012, 12.456], [9.171, 1.807, 7.474], [7.974, 6.078, 5.36], [4.72, 3.07, 12.452], [6.774, 4.021, 6.339], [9.333, 6.546, 8.102], [9.467, 0.226, 12.141], [2.059, 8.61, 8.607], [8.332, 8.814, 10.558], [5.366, 3.629, 8.42], [9.382, 6.549, 9.708], [2.837, 3.448, 8.98], [5.424, 7.508, 9.275], [8.251, 4.642, 6.139], [4.63, 3.947, 11.034], [8.061, 6.659, 12.05], [7.12, 5.044, 17.949], [6.03, 10.327, 8.544], [4.247, 4.987, 6.376], [6.323, 10.394, 10.159], [10.263, 1.562, 8.627], [1.87, 8.892, 10.187], [8.074, 7.434, 7.547], [4.642, 2.486, 6.121], [9.298, 1.867, 5.854], [9.106, 3.44, 5.417], [0.311, 9.069, 10.493], [2.879, 0.58, 6.028], [5.707, 9.438, 11.374], [1.688, 6.339, 11.834], [4.71, 0.629, 8.003], [7.489, 8.835, 5.433], [4.651, 10.338, 12.141], [4.408, 0.924, 6.413], [2.302, 7.518, 10.9], [3.627, 0.819, 11.355], [7.22, 0.104, 7.49], [4.291, 5.668, 13.548], [5.75, 8.758, 8.306], [9.016, 5.047, 7.528], [2.831, 7.26, 6.472], [1.085, 2.415, 11.35], [2.542, 10.286, 10.716], [1.318, 0.357, 6.409], [1.547, 7.996, 7.199], [1.427, 3.524, 10.124], [2.898, 5.911, 12.813], [1.37, 5.012, 10.841], [7.268, 7.373, 6.114], [4.265, 6.544, 6.796], [4.027, 7.479, 17.905], [5.257, 3.793, 6.808], [1.049, 0.831, 7.946], [6.848, 7.156, 12.996], [5.643, 7.14, 6.154], [7.098, 10.354, 5.878], [4.305, 1.642, 10.131], [4.91, 8.215, 10.646], [0.276, 7.023, 7.482], [9.5, 9.939, 10.732], [5.551, 6.275, 12.71], [0.236, 3.051, 9.117], [8.124, 0.929, 5.216], [8.152, 7.194, 10.525], [5.611, 1.934, 19.707], [0.515, 1.915, 23.353], [0.516, 7.17, 23.351], [5.768, 3.068, 23.775], [4.363, 6.409, 14.97], [5.849, 3.554, 18.478], [9.269, 8.32, 23.776], [9.266, 9.755, 22.247], [0.721, 0.682, 19.596], [9.254, 10.369, 20.036], [2.261, 8.318, 23.777], [7.515, 7.172, 23.356], [7.515, 0.666, 21.767], [4.015, 0.666, 21.764], [2.266, 4.504, 22.254], [5.766, 8.32, 23.784], [9.266, 5.878, 23.725], [5.835, 4.774, 20.172], [1.166, 5.106, 18.029], [2.274, 7.28, 19.87], [5.807, 8.646, 18.163], [9.32, 8.859, 18.076], [7.381, 0.747, 19.655], [9.186, 7.474, 19.805], [7.519, 3.392, 21.96], [4.016, 5.917, 21.769], [0.519, 5.909, 21.772], [7.52, 7.484, 17.677], [0.517, 3.383, 21.962], [4.015, 7.168, 23.356], [5.763, 0.628, 23.721], [2.265, 9.753, 22.246], [4.025, 4.504, 18.261], [0.516, 8.633, 21.953], [2.268, 5.876, 23.726], [5.767, 4.509, 22.25], [9.453, 4.533, 17.066], [4.033, 0.569, 19.675], [9.244, 4.785, 19.923], [5.765, 9.756, 22.252], [9.269, 4.506, 22.253], [7.497, 6.27, 19.606], [5.475, 8.736, 16.119], [4.673, 0.003, 17.786], [2.256, 3.42, 18.24], [5.788, 9.884, 20.077], [2.264, 3.065, 23.782], [5.757, 7.267, 19.709], [4.016, 3.391, 21.965], [1.782, 6.551, 15.78], [2.232, 4.734, 20.164], [3.894, 6.125, 19.633], [2.062, 9.108, 15.372], [9.265, 0.625, 23.72], [4.017, 8.64, 21.967], [0.515, 0.659, 21.768], [5.429, 2.469, 16.894], [7.493, 10.014, 18.061], [7.515, 5.918, 21.772], [0.061, 7.248, 17.811], [3.492, 7.784, 16.012], [9.266, 3.068, 23.78], [5.764, 5.878, 23.724], [4.096, 0.599, 15.035], [7.516, 1.922, 23.349], [0.63, 6.337, 19.699], [7.515, 8.64, 21.965], [2.264, 0.623, 23.718], [4.015, 1.918, 23.35], [7.861, 5.697, 16.08], [2.321, 10.006, 20.135], [9.425, 2.683, 13.413], [6.587, 8.766, 12.628], [2.101, 0.787, 15.342], [0.527, 6.987, 12.766], [2.566, 1.897, 19.478], [5.251, 0.887, 16.226], [1.043, 0.707, 13.662], [0.414, 7.962, 14.583], [0.388, 5.916, 16.66], [0.208, 2.595, 18.871], [7.271, 4.218, 15.114], [4.48, 4.078, 13.698], [7.368, 9.193, 15.281], [0.034, 1.627, 12.61], [0.349, 10.136, 18.019], [7.913, 2.544, 18.738], [9.717, 6.237, 15.368], [6.144, 2.36, 12.602], [6.861, 0.72, 15.355], [9.314, 3.605, 18.574], [7.306, 7.169, 14.563], [9.331, 8.961, 15.888], [7.51, 2.484, 14.064]]}, "structure_after_r2SCAN": {"cell_angstrom": [10.5, 10.5, 29.0], "elements": "O O O O O O Si O O O O Si O Si O O O O O O Si Si O O O Si O O Si Si O O Si O O O Si Si O O O Si O Si O Si O O O O O Si Si Si O O Si Si O Si O Si O Si O O O Si O O O Si O Hf Hf O O Hf O Hf Hf O O Hf O O Hf O O O O O Hf Hf Hf O O O O O O Hf O Hf O O O Hf O Hf O Hf Hf Hf O O Hf O O O O O O Hf O O O O O O O O Hf O O O Hf Hf O O Hf Hf O O O In O O Ge O In Ge O O O In Ge O O O O O Ge O O In", "tags": "0111001010010010101010111001010000101100101101000110011100100100110111011222112211222222211111112221222212221112211111212111122211211221212221111111111111111111111111", "positions_angstrom": [[5.513, 0.102, 5.53], [9.505, 0.622, 9.664], [2.444, 2.512, 16.297], [6.796, 6.738, 9.748], [1.048, 9.253, 6.293], [4.401, 6.578, 8.418], [4.326, 3.188, 9.604], [0.268, 1.223, 5.488], [3.522, 1.988, 12.498], [9.171, 1.807, 7.474], [7.974, 6.078, 5.36], [4.798, 3.048, 12.428], [6.774, 4.021, 6.339], [9.333, 6.546, 8.102], [9.48, 0.186, 12.133], [2.059, 8.61, 8.607], [8.35, 8.813, 10.47], [5.366, 3.629, 8.42], [9.42, 6.53, 9.695], [2.837, 3.448, 8.98], [5.439, 7.5, 9.266], [8.251, 4.642, 6.139], [4.637, 3.934, 11.026], [8.181, 6.677, 11.989], [7.533, 5.104, 17.701], [6.03, 10.327, 8.544], [4.247, 4.987, 6.376], [6.337, 10.408, 10.153], [10.263, 1.562, 8.627], [1.901, 8.865, 10.186], [8.074, 7.434, 7.547], [4.642, 2.486, 6.121], [9.298, 1.867, 5.854], [9.106, 3.44, 5.417], [0.349, 9.038, 10.538], [2.879, 0.58, 6.028], [5.737, 9.438, 11.355], [1.809, 6.301, 11.77], [4.71, 0.629, 8.003], [7.489, 8.835, 5.433], [4.674, 10.316, 12.134], [4.408, 0.924, 6.413], [2.398, 7.476, 10.818], [3.642, 0.804, 11.36], [7.22, 0.104, 7.49], [4.444, 5.654, 13.459], [5.75, 8.758, 8.306], [9.016, 5.047, 7.528], [2.831, 7.26, 6.472], [1.228, 2.314, 11.257], [2.577, 10.25, 10.727], [1.318, 0.357, 6.409], [1.547, 7.996, 7.199], [1.466, 3.497, 10.081], [3.054, 5.892, 12.723], [1.434, 4.961, 10.833], [7.268, 7.373, 6.114], [4.265, 6.544, 6.796], [4.397, 7.585, 17.677], [5.257, 3.793, 6.808], [1.049, 0.831, 7.946], [6.962, 7.149, 12.925], [5.643, 7.14, 6.154], [7.098, 10.354, 5.878], [4.292, 1.642, 10.137], [4.953, 8.202, 10.65], [0.276, 7.023, 7.482], [9.528, 9.908, 10.712], [5.712, 6.219, 12.603], [0.223, 3.055, 9.124], [8.124, 0.929, 5.216], [8.183, 7.191, 10.468], [6.019, 2.017, 19.43], [0.925, 1.998, 23.067], [0.925, 7.253, 23.065], [6.178, 3.151, 23.489], [4.605, 6.464, 14.835], [6.243, 3.637, 18.206], [9.679, 8.403, 23.49], [9.676, 9.838, 21.961], [1.131, 0.764, 19.298], [9.66, 10.45, 19.746], [2.67, 8.401, 23.491], [7.925, 7.254, 23.07], [7.924, 0.749, 21.481], [4.424, 0.749, 21.479], [2.675, 4.587, 21.968], [6.176, 8.402, 23.498], [9.676, 5.96, 23.439], [6.239, 4.844, 19.897], [1.557, 5.204, 17.741], [2.653, 7.358, 19.612], [6.194, 8.712, 17.919], [9.695, 8.955, 17.806], [7.783, 0.832, 19.37], [9.573, 7.564, 19.573], [7.928, 3.475, 21.674], [4.425, 6.0, 21.483], [0.928, 5.992, 21.486], [7.896, 7.56, 17.464], [0.927, 3.466, 21.676], [4.424, 7.251, 23.07], [6.172, 0.711, 23.435], [2.674, 9.836, 21.96], [4.434, 4.6, 17.98], [0.925, 8.716, 21.667], [2.678, 5.959, 23.44], [6.177, 4.592, 21.964], [9.846, 4.58, 16.778], [4.433, 0.671, 19.4], [9.654, 4.856, 19.641], [6.175, 9.839, 21.966], [9.679, 4.589, 21.968], [7.896, 6.356, 19.34], [5.821, 8.841, 15.881], [5.049, 0.079, 17.536], [2.663, 3.526, 17.899], [6.189, 9.966, 19.802], [2.673, 3.148, 23.497], [6.146, 7.341, 19.465], [4.426, 3.474, 21.679], [2.099, 6.727, 15.548], [2.642, 4.81, 19.877], [4.281, 6.214, 19.351], [2.418, 9.244, 15.141], [9.674, 0.708, 23.434], [4.426, 8.722, 21.681], [0.924, 0.742, 21.482], [5.781, 2.546, 16.639], [7.872, 10.101, 17.791], [7.924, 6.001, 21.486], [0.386, 7.314, 17.552], [3.835, 7.946, 15.796], [9.676, 3.15, 23.494], [6.173, 5.96, 23.438], [4.445, 0.68, 14.795], [7.926, 2.005, 23.063], [1.013, 6.418, 19.414], [7.924, 8.723, 21.679], [2.674, 0.706, 23.432], [4.424, 2.001, 23.064], [8.225, 5.758, 15.837], [2.726, 10.104, 19.858], [9.628, 2.702, 13.273], [6.659, 8.765, 12.586], [2.454, 0.912, 15.008], [0.682, 7.0, 12.689], [2.978, 1.97, 19.095], [5.594, 0.954, 15.991], [1.158, 0.582, 13.514], [0.725, 8.15, 14.393], [0.734, 6.0, 16.378], [0.622, 2.678, 18.587], [7.561, 4.316, 14.869], [4.606, 4.066, 13.677], [7.686, 9.287, 14.974], [0.15, 1.555, 12.504], [0.76, 10.202, 17.736], [8.322, 2.613, 18.46], [10.036, 6.351, 15.132], [6.234, 2.352, 12.499], [7.195, 0.799, 15.129], [9.72, 3.675, 18.288], [7.508, 7.212, 14.453], [9.634, 9.065, 15.648], [7.693, 2.557, 13.857]]}, "run_times": ["melt and quench of 2 cells with the learned potential PET-MAD, 64 runs (166 atoms): 2,093 to 8,731 s each on 4 vCPUs (AMD EPYC, Intel Xeon).", "r²SCAN relaxation, 128 runs (166 atoms): 123 to 1,197 s each on 16 vCPUs (AMD EPYC, Intel Xeon).", "HSE06 single point, 4 runs (166 atoms): 577 to 977 s each on 16 vCPUs (AMD EPYC, Intel Xeon)."]}